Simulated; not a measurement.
{"formula": "Li2Co3MnO8", "space_group": "C2/m", "property": "magnetic ground state among collinear orders", "method": {"name": "r²SCAN+U (U = 2.3 eV on Co and 1.7 eV on Mn)", "program": "dft", "known_error": "On oxides and halides with a U in our tests, it told rightly whether a magnet has a net moment or is an antiferromagnet in 158 of 184, missed measured ordered moments by 0.3 μB on average, and gave an order to 10 of 11 that really have none. Its competing phases and elements may have used any of our builds. Put on one zero, their energies agreed within 0.13 meV per atom in nine of ten, but about one magnetic run in fifty ended in another state."}, "notes": ["The moments are spins alone, and a site's is that within a sphere whose radius is about 0.4 of its atom's shortest bond.", "A label such as Co1 counts that element's sites, in the structure's order.", "In our tests on oxides, the gap in r²SCAN with a U missed measured ones by 0.5 eV on average, and was about as often too wide as too narrow.", "With a U, an order of the d orbitals can distort a crystal far more than it really does."], "caution": "Some of these results are doubtful; see the notes after them.", "structure": {"cell": {"a": 9.783, "b": 5.679, "c": 5.659, "beta": 125.31}, "sites": [["Li", "4i", 0.3712, 0, 0.1184], ["Co", "2a", 0, 0, 0], ["Co", "4f", 0.25, 0.25, 0.5], ["Mn", "2c", 0, 0, 0.5], ["O", "4i", 0.2333, 0, 0.2606], ["O", "4i", 0.2359, 0, 0.7101], ["O", "8j", 0.0108, 0.2231, 0.2587]], "relaxed_in": "r²SCAN+U (U = 2.3 eV on Co and 1.7 eV on Mn)", "starting_structure": "a calculated one from the Materials Project"}, "values": {"magnetic_order": "antiferromagnetic", "kind_of_order_is_decided_in_this_method": true, "net_moment_μB_per_formula_unit": 0.0, "site_moments_μB": {"Co1": [1.05, -1.05], "Mn": [2.64, -2.64], "O3": [0.05, -0.05, 0.0]}, "list_of_orders": [{"order": "the ground state's order (spins opposed in half of the Co1–Mn pairs at 2.83 Å, half at 4.90 Å and half of the Co1–Co1 pairs at 5.66 Å)", "energy_meV_per_magnetic_atom": -2.0}, {"order": "spins opposed in half of the Co1–Mn pairs at 2.83 Å, half at 4.90 Å and 2/3 of the Co1–Co1 pairs at 5.66 Å", "energy_meV_per_magnetic_atom": -0.5}, {"order": "spins opposed in none of the Co1–Mn pairs at 2.83 Å, half at 4.90 Å and half of the Co1–Co1 pairs at 5.66 Å", "energy_meV_per_magnetic_atom": -0.2}, {"order": "parallel spins", "energy_meV_per_magnetic_atom": 0}, {"order": "spins opposed in all of the Co1–Mn pairs at 2.83 Å, half at 4.90 Å and half of the Co1–Co1 pairs at 5.66 Å", "energy_meV_per_magnetic_atom": 3.1}]}, "ground_state": {"method": "r²SCAN+U", "program": "dft", "energy_above_hull_meV_per_atom": 7}, "notes_on_the_results": {"notes": ["By their coarse meshes of k-points, the list's energies can be several meV off.", "The crystal's structure is within 0.1 Å of space group R-3m.", "The crystal's relaxation began in space group R-3m with 14 atoms in the primitive cell, and didn't keep that symmetry.", "Spins are opposed in half of the Co1–Mn pairs at 2.83 Å.", "This is the lowest state found from 15 collinear starts. The list's distances and energies, per magnetic atom, are from rougher runs with fewer k-points, on the structure relaxed from parallel spins. With the two compared states relaxed and with the full k-points, this state lies 2.1 meV per magnetic atom below parallel spins. The list leaves out further states, from −0.1 up. The atoms that count as magnetic here are 1/3 of the Co and all of the Mn.", "The electrons with a U may settle in several states, and this is the lowest that a search found in this cell. The orbitals with a U have less symmetry than the starting structure, and the atoms were free to follow. A run that starts from free atoms' orbitals, with high parallel spins, ends instead in a metal. That lies 233 meV per atom above the lowest state that a search of the orbitals finds, with both on a starting guess that a learned potential had relaxed and DFT hadn't."]}}